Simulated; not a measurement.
{"formula": "VCr2Ir3", "space_group": "Cmmm", "property": "magnetic ground state among collinear orders", "method": {"name": "r²SCAN", "program": "dft", "known_error": "On metals of V to Ni other than oxides and halides in our tests, it told rightly whether a magnet has a net moment or is an antiferromagnet in 82 of 96, made strong magnets' net moments 14% too large on average, and gave moments to 13 of 22 that have no magnetic order. Its competing phases and elements may have used any of our builds. Put on one zero, their energies agreed within 0.13 meV per atom in nine of ten, but about one magnetic run in fifty ended in another state."}, "notes": ["The moments are spins alone, and a site's is that within a sphere whose radius is about 0.4 of its atom's shortest bond.", "The values with spin–orbit coupling rest on a further run, with no atom moved and the spins started along c. All the others leave it out.", "r²SCAN puts the magnetic metals Cr, Fe and Co too low in energy beside many of their compounds, so one that has been made can seem unstable, most of all where that element is among its competing phases.", "Plain r²SCAN's moments in the antiferromagnetic metals that we tested were about right where the measured ones are large, but 1 to 2 μB too high where those are about 2 μB or less. Plain r²SCAN also gives moments, small or large, to many metals that have no magnetic order.", "r²SCAN's large moments on Cr made several metals' volumes over 5% too large in our tests."], "caution": "Some of these results are doubtful; see the notes after them.", "structure": {"cell": {"a": 3.857, "b": 11.683, "c": 3.619}, "sites": [["V", "2a", 0, 0, 0], ["Cr", "4i", 0, 0.3316, 0], ["Ir", "2c", 0.5, 0, 0.5], ["Ir", "4j", 0, 0.1656, 0.5]], "relaxed_in": "r²SCAN", "starting_structure": "a calculated one from the Alexandria database"}, "values": {"magnetic_order": "antiferromagnetic", "kind_of_order_is_decided_in_this_method": true, "net_moment_μB_per_formula_unit": 0.0, "site_moments_μB": {"Cr": [2.53, -2.53]}, "with_spin_orbit": {"sizes_of_spin_moments_μB": {"Cr": 2.53}}, "without_it_on_the_same_k_points": {"sizes_of_spin_moments_μB": {"Cr": 2.54}}, "list_of_orders": [{"order": "the ground state's order (spins opposed in all of the Cr–Cr pairs at 2.79 Å, none at 3.58 Å and all at 3.87 Å)", "energy_meV_per_magnetic_atom": -196}, {"order": "spins opposed in all of the Cr–Cr pairs at 2.79 Å, none at 3.58 Å and none at 3.87 Å", "energy_meV_per_magnetic_atom": -171}, {"order": "spins opposed in all of the Cr–Cr pairs at 2.79 Å, half at 3.58 Å and all at 3.87 Å", "energy_meV_per_magnetic_atom": -164}, {"order": "spins opposed in half of the Cr–Cr pairs at 2.79 Å, all at 3.58 Å and all at 3.87 Å", "energy_meV_per_magnetic_atom": -111}, {"order": "parallel spins", "energy_meV_per_magnetic_atom": 0}]}, "ground_state": {"method": "r²SCAN", "program": "dft", "energy_above_hull_meV_per_atom": 1}, "notes_on_the_results": {"notes": ["By their coarse meshes of k-points, the list's energies can be several meV off.", "Spins are opposed in all of the Cr–Cr pairs at 2.71 Å and in none at 3.62 Å. The spins form alternating (010) layers, 1.9 to 3.9 Å apart.", "This is the lowest state found from 14 collinear starts. The list's distances and energies, per Cr, are from rougher runs with fewer k-points, on the structure relaxed from parallel spins. With the two compared states relaxed and with the full k-points, this state lies 219 meV per Cr below parallel spins. The list leaves out further states, from −93 up."]}}